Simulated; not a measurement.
{"property": "adsorption energy", "adsorbate": "NH3", "adsorbate_name": "ammonia", "adsorbate_formula": "H3N", "surface": "Pt(111), with a quarter layer of O in fcc hollows (2×2)", "series": ["Adsorption of the hydrides of C, N, O and F on Pt(111), with a quarter layer of O in fcc hollows (2×2), changing the element", "Adsorption of NHx on Pt(111), with a quarter layer of O in fcc hollows (2×2), changing the number of H", "Adsorption of NH3 on metals with adsorbed O, changing the metal, with its usual cover of O"], "definition": "The energy of the slab with one adsorbate, less those of the relaxed clean slab and the free adsorbate, so that a negative one means binding. It has no zero-point, thermal or spin–orbit term.", "method": "Plane-wave PAW DFT, with a dipole correction and Gaussian smearing of 0.2 eV, extrapolated to none. r²SCAN+rVV10 relaxed the slabs at a cutoff of 570 eV with a shifted 2×2 mesh, and their energies are single points with a Γ-centred 3×3 mesh. rev-vdW-DF2, vdW-DF2 and RPBE each relaxed the lowest structure and its references again, with no search of its own (so a looser form may be lower in it) and with the slab scaled to its own lattice, at 510 eV (570 for vdW-DF2). The free adsorbate is in a box, at Γ with 0.01 eV of smearing. The DFT code's cutoffs are the middle of a smooth edge, and its single points have its search for lower electronic states. The slab's runs have no spin.", "slab": "The slab was cut from the bulk crystal, with 4 atomic layers. The lowest 2 are held at the bulk's places. Its cell has 64 Pt and 4 O, and one adsorbate on one side, which is 0.94 per nm².", "search": "The learned potential PET-MAD with D3 and another learned potential proposed poses from 208 starts and 48 further moves. DFT took a few steps in 8 trials, and went on to relax 2. The search was for the whole molecule, and didn't look for its reactions, whose products may lie much lower. Starts were put in contact, so a barrier may lie between the gas and a structure here.", "known_errors": "This sort of face wasn't checked against measurements. On others r²SCAN+rVV10 mostly bound small adsorbates too strongly, with mean errors of 23% for atoms, radicals and CO on bare metals, 31% for other molecules there and 41% on bare conducting compounds. Against the RPA on its own structures, on Cu, Ru, Mo and TiN, r²SCAN+rVV10 bound molecules more strongly by 0.42 eV on average (44%, in 38 cases), and atoms and radicals by 0.45 eV (12%, in 17). rev-vdW-DF2 did so by 21% and 13%. In 70 random cases, two searches that were at least as thorough as this one differed by over 0.05 eV in five (by up to 1.2 eV, or about 50%), and in a sixth only one of them found a minimum with the molecule whole. So a lower structure is missed in a few per cent or more. In 25 cases, 1.3 to 2 times the area moved the energy by 0.02 eV on average (1%), and 0.19 at most. On ten metallic faces two more held layers moved CO's and O's energies by 0.06 eV on average (2%), and by 0.13 at most.", "adsorption_energy_eV": {"r²SCAN+rVV10": -1.4, "rev-vdW-DF2": -1.25, "vdW-DF2": -0.93, "RPBE": -0.68}, "agreement": "The 4 functionals agree on the sign. They span 0.72 eV, or 51% of r²SCAN+rVV10's value.", "log10_of_the_desorption_rate_per_s": {"about": "Only an estimate, which takes the binding energy for the barrier. Its prefactor of 1e15 per second is assumed, and could be off by two or three powers of ten. Each 0.1 eV of error in the energy is about another, and r²SCAN+rVV10 mostly binds too strongly, so the true rate is probably higher, and may lie outside the range. A reaction may come first.", "150 °C": {"r²SCAN+rVV10": -2, "range_over_the_functionals": [-2, 7]}, "300 °C": {"r²SCAN+rVV10": 3, "range_over_the_functionals": [3, 9]}}, "in_r²SCAN+rVV10": {"geometry": {"about": "A bond here is a distance within 0.4 Å of the sum of two covalent radii, or 0.3 Å with H.", "binding": "Its N is bonded to 1 Pt of the surface.", "bonds_to_the_surface": {"adsorbate N (which had bonds to 3 H) to surface Pt": {"ang": [2.12], "bond_index_ICOBI": [0.36]}}, "height_of_its_lowest_N_over_the_outermost_O_ang": 0.93, "its_most_changed_bonds_free_and_adsorbed_ang": {"N–H": [[1.013, 1.017], [1.013, 1.017], [1.013, 1.017]]}, "angles_free_and_adsorbed_deg": {"at its bonded N": [[106.4, 106.5, 106.5], [109.3, 109.3, 109.3]]}, "largest_move_in_the_slab_but_for_H_ang": {"Pt": 0.09}, "shortest_distance_to_its_periodic_images_ang": 9.44}, "parts_of_the_energy_eV": {"straining_the_slab": 0.08, "straining_the_adsorbate": 0.01, "joining_the_two_in_those_shapes": -1.49}, "rVV10's_term_within_the_whole_eV": -0.22, "bader_charges_e": {"net_on_the_adsorbate's_atoms": 0.28, "at_its_closest_bonds_before_and_after": {"adsorbate N (which had bonds to 3 H)": [-1.05, -1.03], "surface Pt": [-0.06, 0.12]}}, "dipole_of_the_free_adsorbate_debye": 1.5, "work_function_clean_and_covered_eV": [5.89, 4.91], "d_band_centre_of_the_clean_site_from_the_fermi_level_eV": {"Pt": -2.42}, "vibrations": {"about": "Harmonic and unscaled. The slab is fixed. Modes against the surface are rough, and those under 100 cm⁻¹ aren't listed.", "free_per_cm": [3594, 3594, 3467, 1668, 1667, 1039], "adsorbed_per_cm": [3531, 3530, 3408, 1632, 1631, 1227, 732, 732, 386, 169, 129, 126], "change_of_zero_point_energy_on_adsorption_eV": 0.14}, "structure": {"about": "In Å, from the slab's nearest atom, with z along the outward normal.", "cell_ang": [[11.102, 0.0, 0.0], [-5.551, 9.615, 0.0], [0.0, 0.0, 25.0]], "adsorbate": ["N 0.00 0.00 2.12", "H 0.01 -0.96 2.47", "H 0.82 0.49 2.46", "H -0.84 0.47 2.46"], "nearest_atoms_of_the_slab": ["Pt 0.00 0.00 0.00", "O -2.76 1.60 1.19", "O 2.76 1.60 1.19", "O 0.00 -3.19 1.19", "Pt 1.44 -2.39 0.02", "Pt -2.80 -0.06 0.02", "Pt 2.79 -0.05 0.02", "Pt -1.35 2.46 0.02", "Pt 1.35 2.45 0.00", "Pt -1.45 -2.39 0.00"]}}, "as_the_other_functionals_relaxed_it": {"rev-vdW-DF2": {"lattice_longer_by_percent": 0.7, "bond_from_its_N_to_Pt_ang": 2.14}, "vdW-DF2": {"lattice_longer_by_percent": 4.9, "bond_from_its_N_to_Pt_ang": 2.24}, "RPBE": {"lattice_longer_by_percent": 1.7, "bond_from_its_N_to_Pt_ang": 2.19}}, "orbital_levels_from_the_vacuum_eV": {"about": "An empty level within 1.2 eV of the vacuum is left out.", "r²SCAN+rVV10": {"free_adsorbate": {"highest_filled": -6.49}}}, "runs_below": "They are those on the slab with its adsorbate, and any that ran out of memory. The references' had like inputs, and are left out with their warnings. The first steps were stopped after six on purpose, which the DFT code can call a failure.", "run_times": ["relaxations with a learned potential, and not DFT (72 atoms): 17 s on one shared H100.", "search for poses with the learned potential PET-MAD-S 1.6.0 and D3 (72 atoms): 725 s on 16 vCPUs (AMD EPYC).", "r²SCAN+rVV10 first steps from several poses in the DFT code, 2 runs (72 atoms): 935 to 995 s each on 8 vCPUs (AMD EPYC).", "r²SCAN+rVV10 relaxation (72 atoms): 432 s on 8 vCPUs (AMD EPYC).", "r²SCAN+rVV10 forces at displaced structures, for vibrations, in the DFT code (72 atoms): 2,182 s on 8 vCPUs (AMD EPYC).", "r²SCAN+rVV10 single point (72 atoms): 965 s on 8 vCPUs (AMD EPYC).", "rev-vdW-DF2 relaxation (72 atoms): 121 s on 8 vCPUs (AMD EPYC).", "rev-vdW-DF2 single point (72 atoms): 157 s on 8 vCPUs (AMD EPYC).", "vdW-DF2 relaxation (72 atoms): 261 s on 8 vCPUs (AMD EPYC).", "vdW-DF2 single point (72 atoms): 220 s on 8 vCPUs (AMD EPYC).", "RPBE relaxation (72 atoms): 151 s on 8 vCPUs (AMD EPYC).", "RPBE single point (72 atoms): 167 s on 8 vCPUs (AMD EPYC)."]}